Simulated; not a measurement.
{"formula": "SrNiRhGa2", "space_group": "I-4m2", "property": "optical response and colour of a metal", "method": {"name": "r²SCAN", "program": "dft", "known_error": "In our tests on 21 metals, its reflectance near 633 nm missed the measured one by 4 percentage points in the median, but by 19 to 28 in copper, TiN and AuAl₂, and in an earlier test by 38 in VN."}, "notes": ["The spectrum is that of independent particles, without local fields or spin–orbit coupling. The free electrons' damping isn't calculated, but taken as 0.1 eV. The transitions between bands are smeared by 0.1 eV, and their lifetimes, which would smooth peaks and dips, are left out.", "A reflectance is a flat surface's at normal incidence, and the colour is that of its mirror reflection in daylight. They and ε are means over polarisations. The film is free-standing and has that mean ε, and the sunlight is AM1.5G. The sphere is far smaller than the wavelength, and a value for a range is a mean over photon energy.", "The lowest plasmon is taken as the first energy at which ε₁ rises through zero with an ε₂ under 2, or under 5 if that zero is sharp. The strongest peak of energy loss can lie far higher. Over 8 eV ε₁ often grazes zero, so the plasmon can be many eV wide, and another zero could have counted. Its energy hasn't been tested against measurement."], "values": {"unscreened_plasma_energy_of_free_electrons_eV": 4.16, "least_unscreened_plasma_energy_over_polarisations_eV": 3.61, "polarisation_of_plasmon_and_onset": "along c", "lowest_plasmon_eV": 13.37, "interband_onset_eV": null, "reflectance_percent": {"450 nm": 50, "550 nm": 55, "633 nm": 58, "650 nm": 58}, "permittivity_at_633_nm": {"ε1": -6.9, "ε2": 17}, "interband_ε2": {"0.5 eV": 50, "0.75 eV": 40, "1 eV": 26, "1.25 eV": 25, "1.5 eV": 26, "2 eV": 16, "3 eV": 8.6, "5 eV": 4.1}, "plasmonic_quality_−ε1/ε2_at_633_nm": 0.41, "colour_CIELAB": {"L*": 79, "a*": 1, "b*": 5, "C*": 5}, "sunlight_absorbed_by_an_opaque_piece_percent": 40, "daylight_through_a_10_nm_film_percent": 31, "width_of_hyperbolic_range_eV": 0.0, "absorption_of_a_small_sphere_in_water_um2_per_um3": {"400 to 700 nm": 22, "700 to 1350 nm": 6.2}, "mean_interband_ε2_from_800_to_2500_nm": 32}, "structure": {"cell": {"a": 4.152, "c": 10.814}, "sites": [["Sr", "2a", 0, 0, 0], ["Ni", "2c", 0, 0.5, 0.25], ["Rh", "2d", 0, 0.5, 0.75], ["Ga", "4e", 0, 0, 0.3648]], "relaxed_in": "r²SCAN", "starting_structure": "a calculated one from the Alexandria database"}, "ground_state": {"method": "r²SCAN", "program": "dft", "energy_above_hull_meV_per_atom": 36, "magnetic_order": "none"}, "notes_on_the_results": {"notes": ["The free electrons' plasma energy is 4.16 eV (3.6 across c and 5.1 along c). The plasmon is given for light polarised along c, where the crystal conducts best. That polarisation's ε₁ first rises through zero at 2.25 eV, but with an ε₂ of 8.4 that is too damped to count as a plasmon. The lowest zero that is sharp, or has little loss, is the plasmon at 13.37 eV.", "Up to 8 eV, the mean ε₂ of the transitions between bands has a local peak of 49 at 0.6 eV. For light polarised along c, the ε₂ of the transitions between bands is already over 1 at 0.3 eV, the lowest energy that is looked at, so no onset is given. A clear window, in which it stays under 1 just above the plasmon, is looked for only where the plasmon lies under 5 eV.", "At 633 nm, by axis, ε is −9.9 + 20i across c and −0.86 + 10i along c. Depending on the polarisation, it reflects 65% across c and 44% along c, a contrast of 21 points.", "Between 0.5 and 5 eV, a small sphere of it in water absorbs with its most prominent peak at 4.40 eV, where its cross-section for each volume is 90 μm² per μm³ and ε is −1.9 + 3.7i for the polarisation that absorbs most. The sphere's plasmon needs ε₁ near −3.5 and a small ε₂.", "From 2.25 eV to 3.93 eV, ε₁ is negative for one polarisation and positive for another, and that is the widest of several such stretches. But to count as hyperbolic it has to be larger in size than ε₂ in both, and no such range is 0.05 eV wide. Within that stretch it comes nearest at 3.57 eV, where ε is −3.0 + 6.0i across c and 4.0 + 8.2i along c."]}, "run_times": {"this_property": ["r²SCAN single point with independent-particle optics (5 atoms, 800 k-points, 400-point k-mesh for the optics, 79 bands, k·p interpolation between the k-points): 64 s on 4 vCPUs (AMD EPYC)."]}}